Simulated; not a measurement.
{"formula": "TaTe4", "space_group": "P4/mcc", "property": "vacancy", "of": {"defect": "Ta vacancy", "charge": 0}, "method": {"name": "r²SCAN+rVV10 supercell, relaxed in a fixed cell", "program": "dft", "known_error": "In 25 pure metals the vacancy's energy was 0.3 eV from the measured one on average and up to 1.1 eV off; no alloy or metallic compound was checked, and of magnetic compounds only two oxides, whose O vacancies were 0.3 and 0.9 eV too high."}, "notes": ["The values leave out spin–orbit coupling.", "The remaining notes are on the crystal's structure and ground state.", "A real form can lie above another if it is made at high pressure or temperature. DFT can also misrank two forms, as r²SCAN puts rutile above anatase, and hcp Co above bcc."], "values": {"formation_energy_with_its_atom_put_in_its_element_eV": null, "element_as": null, "change_of_net_moment_muB": null}, "structure": {"cell": {"a": 6.551, "c": 6.859}, "sites": [["Ta", "2a", 0, 0, 0.25], ["Te", "8m", 0.1419, 0.3243, 0]], "relaxed_in": "r²SCAN+rVV10", "starting_structure": "a calculated one from the Materials Project"}, "ground_state": {"method": "r²SCAN+rVV10", "program": "dft", "energy_above_hull_meV_per_atom": 17, "magnetic_order": "none"}, "notes_on_the_results": {"notes": ["Its energy isn't settled. The crystal itself has a lower form, into which the defect lets it relax. With the atom put back, the supercell of 60 atoms relaxes to 10 meV per atom under the crystal, or 0.61 eV in all. There Ta has moved furthest, by 0.30 Å, and to within 0.1 Å the space group is P4/mcc. In a supercell of 60 atoms that repeats every 9.3 Å, the calculation gave 2.78 eV for the vacancy, against bcc Ta (space group Im-3m). The vacancy is set against the supercell relaxed without it, which lies 0.61 eV under the undistorted crystal. A lone vacancy's energy in this crystal may be very different, so nothing here counts as a value. A learned potential (PET-OMat) gave DFT its first guess.", "The remaining notes are on the crystal's structure and ground state.", "The crystal lies 17 meV per atom above another structure of this formula, one from the Materials Project in space group P4/ncc."]}, "run_times": {"this_property": ["The learned potential PET-OMat, relaxations of a supercell with a vacancy (59 atoms, 1 defect position): 70 s on 16 vCPUs (AMD EPYC).", "r²SCAN+rVV10 relaxation in a fixed cell, 2 runs (8 k-points): 41 s (60 atoms, 6 steps) and 43 s (59 atoms, 7 steps) on 16 vCPUs (AMD EPYC).", "r²SCAN+rVV10 relaxation in a fixed cell (59 atoms, 8 k-points, 9 steps): 6 s on one H100 GPU.", "r²SCAN+rVV10 single point, 5 runs: from 6 s (10 atoms, 48 k-points) to 3.8 min (59 atoms, 8 k-points, spin-polarised) on 4 vCPUs, summing to 8.8 min.", "r²SCAN+rVV10 single point (59 atoms, 8 k-points, spin-polarised): 5 s on one H100 GPU.", "r²SCAN+rVV10 single point, 3 runs: from 8 s (10 atoms, 600 k-points) to 2.5 min (59 atoms, 100 k-points) on 16 vCPUs (AMD EPYC), summing to 4.4 min.", "Together these used 2.5 vCPU-hours and 11 s of an H100.", "Its runs, timed or not, include those on the perfect crystal, but not any shared ones behind its element's energy."]}}